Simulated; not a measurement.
{"material": "I4/mmm NbGa₃(001) on P6₃/mmc Ho(10-10)", "family": "joints between two conductors", "design": {"substrate": "Ho", "film": "NbGa3", "fit": 1}, "method": "One abrupt interface between two stoichiometric slabs in vacuum, at 0 K, with the film strained to the substrate. Indices are on the axes of each space group's standard setting. Each crystal was relaxed beforehand in r²SCAN+rVV10 in VASP. The learned potential PET-MAD ranked its faces and endings, and with D3 chose the arrangement, and but for magnetic metals and some other magnets set the film's thinning and inner displacements and each slab's far face, which DFT holds as they are. r²SCAN+rVV10 in our DFT code (PAW, 480 eV, dipole correction) relaxed up to 6 Å on each side of the interface, and the same atoms of each slab alone, for up to three pairs of endings. The values are those of the pair with the highest work of separation less the cost of its two cuts, which is the potential's less what the bare slabs gain in DFT.", "check_against_measurements": {"summary": "The works were compared with published values for 30 pairs. The 6 pairs of solid elements, whose values rest on estimated surface energies, were 0.27 J/m² off (root mean square), but the 24 of a metal on a carbide, nitride or boride, mostly measured as liquid drops and then raised by 28% (the median by which the solid metals' calculated surface energies exceed their liquids' measured surface tensions), were 1.3 J/m² too high on average, and their differences hardly beat predicting none (1.15 against 1.26 J/m²). The work functions of 41 faces, nearly all of elements, were 0.31 eV off, and 0.11 eV too low on average. Works between other compounds, and the distance, are unchecked. About a fifth of the library was added after this comparison: most of its magnets, ordered alloys and semimetals, every crystal of over 24 atoms, and those with Pr, Nd or a noble gas.", "properties": {"work of separation": {"bar": "missed, with an error in a change of 1.18 J/m², against a bar of 0.45 and 1.44 for predicting no change", "least_change_taken_as_resolved": "1.45 J/m²"}, "contact potential": {"bar": "missed, with an error in a change of 0.41 eV, against a bar of 0.30 and 0.82 for predicting no change", "least_change_taken_as_resolved": "0.45 eV"}}}, "known_limit": "Where our DFT code holds a lanthanide's 4f shell in the core, it uses pslibrary's PAW files with an added f projector. That projector was set by agreement with VASP, so a repeat in VASP isn't wholly independent.", "warnings": ["The 4f electrons of Ho are held in the core, as for a trivalent atom, by pslibrary's PAW files with an added f projector that was set by agreement with VASP.", "Nothing tests how far the two crystals would react in time, or whether this interface could be grown. Other faces, endings or oxygen contents can give very different values."], "substrate": {"formula": "Ho", "space_group": "P6_3/mmc", "lattice_lengths_A": [3.595, 3.595, 5.544], "face": "(10-10)", "cells_in_the_ending": 1, "outer_planes_before_relaxing": "Ho, Ho at 1.0 Å", "bare_work_function_eV": 3.51}, "film": {"formula": "NbGa3", "space_group": "I4/mmm", "lattice_lengths_A": [3.779, 3.779, 8.69], "face": "(001)", "cells_in_the_ending": 1, "outer_planes_before_relaxing": "Ga₂, NbGa at 2.2 Å", "on_the_relaxed_bare_face": "each element's outermost atom lies at a depth of 0.0 Å for Ga and 2.2 Å for Nb", "note": "The lattice lengths are the unstrained crystal's, and the bare levels the strained film's.", "bare_work_function_eV": 4.73}, "fit": "4 cells of NbGa₃(001) on 3 of Ho(10-10), with [110] along [0001], in 59.8 Å² and 72 atoms; the film is strained by +3.7% and +0.9% in the plane and −1.0% along its normal", "values": {"work_of_separation_J_per_m2": 3.16, "shortest_distance_across_A": 2.76, "contact_potential_eV": 1.22}, "standard_errors": {}, "definitions": {"work_of_separation_J_per_m2": "The energy to part the interface into two relaxed slabs, with the film still strained.", "shortest_distance_across_A": "The shortest distance between an atom of the substrate and one of the film.", "contact_potential_eV": "The film's work function less the substrate's, on the bare faces that join."}, "search": ["the learned potential PET-MAD, with D3's dispersion, relaxed 32 placings of 2 pairs of endings, and has a work of separation of 3.13 J/m² for this one", "Ho ends, before relaxing and in one cell of its face, in Ho, Ho at 1.0 Å", "NbGa₃ ends, before relaxing and in one cell of its face, in Ga₂, NbGa at 2.2 Å", "the potential has no spin, and was given Y in place of Ho"], "other_endings": ["in the same DFT with NbGa₃ ending in NbGa, Ga₂ at 2.2 Å, which ranks 0.48 J/m² behind: contact potential +0.91 eV and work of separation 2.51 J/m², with a bare work function of 4.42 eV for NbGa₃ and Ga–Ho nearest across (its joined cell's furthest atom, of Ho, moved 0.45 Å)"], "bonding": "shortest distance across 2.76 Å (Ga–Ho, the film's atom first); contacts within 1.17 times their covalent radii and 0.7 Å of both atoms' shortest: Ga–Ho 33.5 per nm² at 2.76–3.15 Å", "structure": {"cell_A": [[0.0, 5.544, 0.0], [-10.784, 0.0, 0.0], [0.0, 0.0, 38.4]], "symbols": "Ho Ho Ho Ho Ho Ho Ho Ho Ho Ho Ho Ho Ho Ho Ho Ho Ho Ho Ho Ho Ho Ho Ho Ho Nb Ga Ga Ga Nb Ga Ga Ga Nb Ga Ga Ga Nb Ga Ga Ga Nb Ga Ga Ga Nb Ga Ga Ga Nb Ga Ga Ga Nb Ga Ga Ga Nb Ga Ga Ga Nb Ga Ga Ga Nb Ga Ga Ga Nb Ga Ga Ga", "substrate_atoms": 24, "positions_from_the_learned_potential_A": [[-5.4, 4.16, 7.38], [-7.2, 1.38, 8.51], [-3.6, 4.16, 10.48], [-5.4, 1.38, 11.58], [-5.4, 4.16, 13.76], [-7.24, 1.38, 14.64], [-3.55, 4.16, 16.91], [-5.4, 1.39, 17.47], [-1.81, 4.16, 7.38], [-3.61, 1.38, 8.51], [-0.01, 4.16, 10.48], [-1.8, 1.38, 11.58], [-1.78, 4.16, 13.76], [-3.57, 1.39, 14.64], [-0.01, 4.17, 17.33], [-2.07, 1.39, 17.8], [-9.0, 4.16, 7.38], [-0.01, 1.38, 8.51], [-7.2, 4.16, 10.48], [-8.99, 1.38, 11.58], [-9.03, 4.16, 13.77], [-0.01, 1.39, 14.86], [-7.25, 4.16, 16.91], [-8.73, 1.39, 17.8], [-2.71, 1.39, 30.48], [-2.71, 4.16, 31.02], [-1.36, 2.78, 28.49], [-4.05, 2.79, 28.49], [-2.7, 4.17, 26.23], [-2.71, 1.4, 26.38], [-4.07, 2.77, 24.11], [-1.37, 2.78, 24.17], [-2.69, 1.4, 21.94], [-2.72, 4.17, 22.03], [-1.29, 2.87, 20.02], [-4.03, 2.81, 19.75], [-8.1, 1.39, 30.48], [-8.1, 4.16, 31.02], [-6.75, 2.78, 28.49], [-9.44, 2.79, 28.49], [-8.1, 4.17, 26.23], [-8.1, 1.4, 26.38], [-9.43, 2.78, 24.17], [-6.73, 2.77, 24.11], [-8.1, 1.4, 21.94], [-8.07, 4.17, 22.03], [-6.76, 2.81, 19.75], [-9.5, 2.87, 20.02], [-5.4, 4.17, 30.48], [-5.4, 1.39, 31.02], [-4.05, 0.01, 28.49], [-6.75, 0.01, 28.49], [-5.4, 1.4, 26.23], [-5.4, 4.17, 26.38], [-6.72, 0.03, 24.11], [-4.07, 0.02, 24.11], [-5.4, 4.17, 21.89], [-5.4, 1.4, 21.77], [-4.03, 5.52, 19.75], [-6.76, 5.51, 19.75], [-0.01, 4.17, 30.48], [-0.01, 1.39, 31.02], [-9.44, 0.01, 28.49], [-1.35, 0.01, 28.49], [-0.01, 1.4, 26.23], [-0.01, 4.17, 26.38], [-1.37, 0.02, 24.17], [-9.43, 0.01, 24.17], [-0.0, 4.17, 22.07], [-0.01, 1.4, 22.09], [-9.5, 5.46, 20.02], [-1.29, 5.46, 20.02]], "relaxed_positions_A": [[-5.4, 4.16, 7.38], [-7.2, 1.38, 8.51], [-3.6, 4.16, 10.48], [-5.4, 1.38, 11.58], [-5.4, 4.16, 13.79], [-7.26, 1.39, 14.51], [-3.49, 4.16, 16.8], [-5.4, 1.39, 17.23], [-1.81, 4.16, 7.38], [-3.61, 1.38, 8.51], [-0.01, 4.16, 10.48], [-1.8, 1.38, 11.58], [-1.77, 4.16, 13.75], [-3.54, 1.39, 14.51], [-0.01, 4.16, 17.36], [-2.17, 1.39, 17.63], [-9.0, 4.16, 7.38], [-0.01, 1.38, 8.51], [-7.2, 4.16, 10.48], [-8.99, 1.38, 11.58], [-9.03, 4.16, 13.75], [-0.01, 1.39, 14.77], [-7.31, 4.16, 16.8], [-8.63, 1.39, 17.63], [-2.71, 1.39, 30.37], [-2.7, 4.15, 30.91], [-1.35, 2.77, 28.38], [-4.05, 2.78, 28.38], [-2.7, 4.16, 26.13], [-2.7, 1.39, 26.27], [-4.06, 2.77, 24.0], [-1.37, 2.78, 24.04], [-2.69, 1.39, 21.8], [-2.73, 4.17, 21.84], [-1.32, 2.85, 19.81], [-4.06, 2.8, 19.59], [-8.1, 1.39, 30.37], [-8.1, 4.15, 30.91], [-6.75, 2.77, 28.38], [-9.44, 2.78, 28.38], [-8.1, 4.16, 26.13], [-8.1, 1.39, 26.27], [-9.43, 2.78, 24.04], [-6.74, 2.77, 24.0], [-8.11, 1.39, 21.8], [-8.07, 4.17, 21.84], [-6.74, 2.8, 19.59], [-9.48, 2.85, 19.81], [-5.4, 4.16, 30.37], [-5.4, 1.38, 30.91], [-4.05, 0.0, 28.38], [-6.74, 0.01, 28.38], [-5.4, 1.39, 26.13], [-5.4, 4.16, 26.27], [-6.74, 0.02, 24.0], [-4.06, 0.02, 24.0], [-5.4, 4.16, 21.76], [-5.4, 1.39, 21.62], [-4.06, 5.53, 19.59], [-6.74, 5.53, 19.59], [-0.01, 4.16, 30.37], [-0.01, 1.38, 30.91], [-9.44, 0.0, 28.38], [-1.35, 0.01, 28.38], [-0.01, 1.39, 26.13], [-0.01, 4.16, 26.27], [-1.37, 0.01, 24.04], [-9.43, 0.01, 24.04], [-0.01, 4.16, 21.88], [-0.01, 1.39, 21.94], [-9.48, 5.48, 19.81], [-1.32, 5.48, 19.81]], "largest_force_eV_per_A": 0.032}, "run_times": ["structure search with the learned potential PET-MAD and D3 (72 atoms): 150 s on 16 vCPUs (AMD EPYC).", "r²SCAN+rVV10 relaxation of a slab in our DFT code, 5 runs (24 to 72 atoms): 53 to 295 s each on 16 vCPUs (AMD EPYC).", "r²SCAN+rVV10 single point of a slab in our DFT code, 5 runs (24 to 72 atoms): 16 to 174 s each on 16 vCPUs (AMD EPYC)."]}